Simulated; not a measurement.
{"formula": "CuFeAlO4", "space_group": "C222_1", "property": "relaxed structure and formation energy", "method": {"name": "r²SCAN+U (U = 3 eV on Cu and 2.5 eV on Fe)", "program": "dft", "known_error": "On oxides, oxysalts and halides of mono- and divalent Cu in our tests, each left out of the fit of its elements' energies, it missed measured formation enthalpies by 0.02 eV per atom on average. Its competing phases and elements may have used any of our builds. Put on one zero, their energies agreed within 0.13 meV per atom in nine of ten, but about one magnetic run in fifty ended in another state."}, "notes": ["A learned potential took the relaxation's first steps, and DFT finished it. No distortion of lower symmetry was looked for, except any that an order of spins or orbitals brings, so the crystal may be unstable against one.", "The hull is built from a list of measured and predicted phases of these elements, in the same method. Most of those were relaxed by a learned potential and then loosely by DFT, which in a few left the potential's cell as it was.", "The energies of the metals with a U, and of O₂, F₂ and Cl₂, each have a shift that is fitted to measured formation enthalpies.", "A label such as Al1 counts that element's sites, in the structure's order.", "The formation energy is relative to Cu's fitted energy, Fe's fitted energy, fcc Al and O₂'s fitted energy.", "Our list of phases has no other structure of this formula, so none was compared.", "In our tests on ten oxides and oxychlorides of divalent Cu, the gap in r²SCAN with a U missed measured ones by 0.4 eV on average, and was from 1.0 too narrow to 0.4 too wide.", "r²SCAN+U can choose the wrong magnetic order, or give one to a crystal that really has none.", "Where Cu is beyond divalent, the gap and the moments can be false: r²SCAN with a U gave both to LaCuO₃, whose films are paramagnetic metals (Wang et al., arXiv:2504.07369, 2025).", "With a U, an order of the d orbitals can distort a crystal far more than it really does."], "caution": "Some of these results are doubtful; see the notes after them.", "structure": {"cell": {"a": 8.047, "b": 8.602, "c": 8.139}, "sites": [["Cu", "8c", 0.122, 0.1212, 0.123], ["Fe", "8c", 0.1307, 0.3692, 0.3736], ["Al", "4a", 0.7535, 0, 0], ["Al", "4b", 0, 0.736, 0.25], ["O", "8c", 0.1203, 0.1287, 0.3759], ["O", "8c", 0.1211, 0.3893, 0.1311], ["O", "8c", 0.1265, 0.1445, 0.8761], ["O", "8c", 0.1321, 0.3834, 0.6209]], "relaxed_in": "r²SCAN+U (U = 3 eV on Cu and 2.5 eV on Fe)", "before_relaxation": {"source": "a calculated one from the Open Quantum Materials Database", "space_group": "P4_122", "cell": {"a": 5.877, "c": 8.033}, "sites": [["Cu", "4a", 0, 0.2456, 0], ["Fe", "4b", 0.5, 0.2425, 0], ["Al", "4c", 0.2527, 0.2527, 0.375], ["O", "8d", 0.0025, 0.259, 0.2461], ["O", "8d", 0.2592, 0.4988, 0.9959]]}}, "values": {"formation_energy_eV_per_atom": -1.973, "energy_above_hull_meV_per_atom": 81, "band_gap_eV": 2.02, "gap_is_direct": false, "least_direct_gap_eV": 2.08, "density_g_per_cm3": 4.96, "volume_Å3_per_atom": 10.06, "magnetic_order": "antiferromagnetic", "kind_of_order_is_decided_in_this_method": true, "net_moment_μB_per_formula_unit": 0.0, "dimensions_of_bonding": 3, "is_polar": false, "nearest_neighbours_Å": {"Al–O": 1.77, "Cu–O": 1.95, "Fe–O": 1.96}, "neighbours": {"Cu": "6 O at 1.95 to 2.31 Å, 1 Fe at 2.84 Å and 2 Cu at 2.85 and 2.89 Å [CuO₆ octahedron, uneven bonds, angles 86 to 96°]", "Fe": "6 O at 1.96 to 2.13 Å [FeO₆ octahedron, angles 85 to 95°]", "Al1 and Al2": "4 O at 1.77 to 1.81 Å [AlO₄ tetrahedron]", "O1": "1 Al at 1.81 Å, 2 Cu at 1.95 and 2.06 Å and 1 Fe at 2.07 Å", "O2": "1 Al at 1.78 Å, 2 Fe at 1.98 and 2.03 Å and 1 Cu at 2.31 Å", "O3": "1 Al at 1.77 Å, 1 Fe at 1.96 Å and 2 Cu at 2.02 and 2.29 Å", "O4": "1 Al at 1.81 Å, 1 Cu at 1.98 Å and 2 Fe at 2.02 and 2.13 Å"}, "shortest_distances_of_other_pairs_Å": {"Fe–Fe": 2.91, "Cu–Al": 3.3, "Fe–Al": 3.34, "Al–Al": 3.52}, "lowest_mixture_of_other_formulas": [{"formula": "Al2O3", "space_group": "R-3c", "share_of_atoms": 0.357, "formation_energy_eV_per_atom": -3.397, "structure_is_from": "the Materials Project"}, {"formula": "Fe2O3", "space_group": "R-3c", "share_of_atoms": 0.357, "formation_energy_eV_per_atom": -1.703, "structure_is_from": "the Materials Project"}, {"formula": "CuO", "space_group": "C2/c", "share_of_atoms": 0.286, "formation_energy_eV_per_atom": -0.813, "structure_is_from": "the Materials Project"}], "energy_above_that_mixture_meV_per_atom": 81}, "notes_on_the_results": {"notes": ["The crystal's relaxation began in space group P4_122 with 28 atoms in the primitive cell, and didn't keep that symmetry.", "Through its 6 O, Cu shares edges with 2 Cu and 4 Fe, and corners with 6 Al. Through its 6 O, Fe shares edges with 4 Cu and 2 Fe, and corners with 6 Al. Through its 4 O, each Al shares corners with 6 Cu and 6 Fe.", "Occupations of the d shells' natural orbitals, out of 1 for each spin, with U = 3 eV on Cu and 2.5 eV on Fe: Cu, majority 1.00 × 3, 0.99 × 2 and minority 1.00 × 3, 0.99, 0.32; Fe, majority 1.00 × 3, 0.99 × 2 and minority 0.27, 0.24, 0.10, 0.08, 0.07.", "The electrons with a U may settle in several states, and this is the lowest that a search found in this cell. The orbitals with a U have less symmetry than the starting structure, and the atoms were free to follow.", "The band gap is indirect, from Γ to a point near k = (0.54, 0, 0). The least direct gap lies at a point near k = (0.36, 0, 0). Here k is in the reciprocal axes of the conventional cell."]}, "run_times": {"relaxation_and_ground_state": ["The learned potential PET-OMat, first guess at the structure, which DFT may not use (28 atoms): 9 s on 4 vCPUs (Intel Xeon).", "r²SCAN+U single point, 16 runs (28 atoms): from 19 s (36 k-points, light settings) to 57 s (32 k-points, spin-polarised) on 4 vCPUs (Intel Xeon), summing to 12 min.", "r²SCAN+U single point, 35 runs (spin-polarised): from 12 s (56 atoms, 16 k-points, light settings) to 3.4 min (56 atoms, 96 k-points) on 16 vCPUs, summing to 25 min.", "r²SCAN+U search for the lowest filling of the orbitals, 3 runs (spin-polarised, light settings): from 47 s (28 atoms, 8 k-points) to 87 s (56 atoms, 4 k-points) on 4 vCPUs (Intel Xeon), summing to 3.5 min.", "r²SCAN+U relaxation, 6 runs (spin-polarised): from 15 s (28 atoms, 32 k-points, 5 steps) to 9.2 min (56 atoms, 96 k-points, 6 steps) on 16 vCPUs, summing to 13 min.", "r²SCAN+U single point with band energies, 3 runs (28 atoms, 150 k-points, spin-polarised): from 64 s (bands at 9 k-points) to 1.9 min (bands at 78 k-points) on 16 vCPUs (Intel Xeon), summing to 4.1 min.", "Together these used 12 vCPU-hours."]}}